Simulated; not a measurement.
{"formula": "Sr3Cu11", "space_group": "Immm", "property": "optical response and colour of a metal", "method": {"name": "r²SCAN", "program": "dft", "known_error": "In our tests on 21 metals, its reflectance near 633 nm missed the measured one by 4 percentage points in the median, but by 19 to 28 in copper, TiN and AuAl₂, and in an earlier test by 38 in VN."}, "notes": ["The spectrum is that of independent particles, without local fields or spin–orbit coupling. The free electrons' damping isn't calculated, but taken as 0.1 eV. The transitions between bands are smeared by 0.1 eV, and their lifetimes, which would smooth peaks and dips, are left out.", "A reflectance is a flat surface's at normal incidence, and the colour is that of its mirror reflection in daylight. They and ε are means over polarisations. The film is free-standing and has that mean ε, and the sunlight is AM1.5G. The sphere is far smaller than the wavelength, and a value for a range is a mean over photon energy.", "r²SCAN puts the filled d bands of Cu too high, so any transitions from them begin too low, in a true metal by some tenths of an eV.", "The lowest plasmon is taken as the first energy at which ε₁ rises through zero with an ε₂ under 2, or under 5 if that zero is sharp. The strongest peak of energy loss can lie far higher."], "caution": "The crystal's structure or ground state is in some doubt; see the notes after the results.", "values": {"unscreened_plasma_energy_of_free_electrons_eV": 4.57, "least_unscreened_plasma_energy_over_polarisations_eV": 3.25, "polarisation_of_plasmon_and_onset": "along a", "lowest_plasmon_eV": 7.16, "interband_onset_eV": null, "reflectance_percent": {"450 nm": 53, "550 nm": 59, "633 nm": 63, "650 nm": 64}, "permittivity_at_633_nm": {"ε1": -8.5, "ε2": 11}, "interband_ε2": {"0.5 eV": 61, "0.75 eV": 50, "1 eV": 38, "1.25 eV": 22, "1.5 eV": 14, "2 eV": 11, "3 eV": 6.8, "5 eV": 3.9}, "plasmonic_quality_−ε1/ε2_at_633_nm": 0.76, "colour_CIELAB": {"L*": 82, "a*": 1, "b*": 6, "C*": 6}, "sunlight_absorbed_by_an_opaque_piece_percent": 33, "daylight_through_a_10_nm_film_percent": 38, "width_of_hyperbolic_range_eV": 0.0, "absorption_of_a_small_sphere_in_water_um2_per_um3": {"400 to 700 nm": 26, "700 to 1350 nm": 5.1}, "mean_interband_ε2_from_800_to_2500_nm": 35}, "structure": {"cell": {"a": 4.127, "b": 9.978, "c": 12.256}, "sites": [["Sr", "2a", 0, 0, 0], ["Sr", "4i", 0, 0, 0.307], ["Cu", "2d", 0.5, 0, 0.5], ["Cu", "4h", 0, 0.2218, 0.5], ["Cu", "8l", 0, 0.2831, 0.1038], ["Cu", "8l", 0, 0.2938, 0.3044]], "relaxed_in": "r²SCAN", "starting_structure": "a guess, made by putting other elements into a known structure and scaling its cell"}, "ground_state": {"method": "r²SCAN", "program": "dft", "energy_above_hull_meV_per_atom": 40, "magnetic_order": "none"}, "notes_on_the_results": {"notes": ["The free electrons' plasma energy is 4.57 eV (5.1 along a, 3.2 along b and 5.1 along c). The plasmon is given for light polarised along a, where the crystal conducts best. With the transitions between bands, the lowest plasmon lies at 7.16 eV, where that polarisation's ε₁ rises through zero and ε₂, with the free electrons' part, is 1.4. By axis, the lowest plasmons are: 7.16 eV along a, none under 8 eV (a zero at 2.43 eV is too damped) along b and 7.89 eV along c.", "For light polarised along a, the ε₂ of the transitions between bands is already over 1 at 0.3 eV, the lowest energy that is looked at, so no onset is given. A clear window, in which it stays under 1 just above the plasmon, is looked for only where the plasmon lies under 5 eV.", "At 633 nm, by axis, ε is −13 + 14i along a, −2.3 + 11i along b and −10 + 8.8i along c. Depending on the polarisation, it reflects 70% along a, 49% along b and 71% along c, a contrast of 22 points.", "The absorption of a small sphere of it in water has no strong, clear peak between 0.5 and 5 eV, but rises to 119 μm² per μm³ by 5 eV. The sphere's plasmon needs ε₁ near −3.5 and a small ε₂.", "From 2.44 eV to 3.35 eV, ε₁ is negative for one polarisation and positive for another, and that is the widest of several such stretches. But to count as hyperbolic it has to be larger in size than ε₂ in both, and no such range is 0.05 eV wide. Within that stretch it comes nearest at 3.00 eV, where ε is −5.7 + 6.2i along a, 1.3 + 8.3i along b and −4.5 + 6.2i along c.", "The remaining notes are on the crystal's structure and ground state.", "The crystal's relaxation moved far from the starting structure."]}, "run_times": {"this_property": ["r²SCAN single point with independent-particle optics (14 atoms, 288 k-points, 144-point k-mesh for the optics, 211 bands, k·p interpolation between the k-points): 2.2 min on 4 vCPUs (AMD EPYC)."]}}